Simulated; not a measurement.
{"formula": "Ti4Rh3Pd", "space_group": "Pmma", "property": "Bader charges", "method": {"name": "r²SCAN, with Bader's analysis of the density", "program": "our DFT code", "known_error": "In our tests on over 100 crystals, our DFT code's and VASP's mean charges of an element differed by 0.01 e in the median, and by about 0.3 e at most, in perchlorates, where our DFT code's match a calculation with all the electrons."}, "notes": ["Sites are numbered by element in the order of the structure's list, and are given only where an element's atoms differ by 0.05 e or more.", "A Bader charge is not an oxidation state: in a salt it's usually smaller, and in an alloy it also counts how the atoms share the space.", "Our own script averages the atoms' charges, and gives any maximum of the density on a bond between two like atoms of a non-metal or metalloid to those atoms.", "Electrons between the atoms, as in an electride, count as an atom's unless the density has a maximum there."], "caution": "The crystal's structure or ground state is in some doubt; see the notes after the results.", "values": {"mean_charges_e": {"Ti": 1.41, "Rh": -1.46, "Pd": -1.27}, "charges_of_unlike_sites_e": {"Rh1": -1.43, "Rh2": -1.45, "Rh3": -1.49}, "mean_basin_volumes_Å3": {"Ti": 9.9, "Rh": 20.2, "Pd": 19.5}}, "structure": {"cell": {"a": 8.941, "b": 5.787, "c": 4.621}, "sites": [["Ti", "4g", 0, 0.2459, 0], ["Ti", "4k", 0.25, 0.2461, 0.4365], ["Rh", "2c", 0, 0, 0.5], ["Rh", "2e", 0.25, 0, 0.9167], ["Rh", "2f", 0.25, 0.5, 0.9254], ["Pd", "2d", 0, 0.5, 0.5]], "relaxed_in": "r²SCAN", "starting_structure": "a calculated one from the Alexandria database"}, "ground_state": {"method": "r²SCAN", "program": "our DFT code", "energy_above_hull_meV_per_atom": 40, "magnetic_order": "antiferromagnetic"}, "notes_on_the_results": {"notes": ["The remaining notes are on the crystal's structure and ground state.", "Only some starts reach its moments, and DFT often gives such a metal moments that the real one lacks, so this one's may not be real."]}, "run_times": {"this_property": ["Our DFT code, r²SCAN single point with Bader charges (32 atoms, 180 k-points, spin-polarised): 3.8 min on 16 vCPUs (Intel Xeon)."]}}